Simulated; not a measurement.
{"formula": "InSi23", "space_group": "Pm-3n", "property": "orbital make-up of the electronic states", "method": {"name": "r²SCAN, with Löwdin's projections of the states", "program": "our DFT code", "known_error": "In our tests on 61 crystals, our DFT code and VASP agreed within 0.05 eV on a centre and 1 point on a share nine times in ten, but another choice of orbitals often changes a share by 10 to 60% of itself, and typically moves a centre by 0.1 eV, or by 0.3 for an early metal's d and 0.7 for a metal's p."}, "notes": ["Our DFT code projects the states on free atoms' orbitals, made orthogonal by Löwdin's method, and our own script averages over energy, so counts and shares are approximate.", "A shell's centre is the mean energy of the middle 80% of its filled states, over all its element's atoms, and its marks are the means around their 10% and 90% points. Its count includes its share of the bonds, so a formally empty shell has one too.", "Energies are from the Fermi level, and states are counted down to −17 eV. A shell may have gaps between its marks, so its centre is a mean and needn't be a level. Weight in a distant band can pull a mark far out, and the centre too.", "Densities of states are of both spins, and are converged to about 5%, except beside narrow peaks and in dips. Those at the Fermi level are averaged over about 0.1 eV, so beside a steep edge they take in its tail.", "The rest of the states lies in shells that aren't named, such as most elements' outer s, or in no orbital, as between the atoms.", "These states are calculated without spin–orbit coupling, which would split In 5p."], "values": {"filled_shells": {"In 5s": {"electrons_per_atom": 1.6, "centre_eV": -4.09, "lower_mark_eV": -8.1, "upper_mark_eV": -1.6}, "In 5p": {"electrons_per_atom": 1.2, "centre_eV": -6.18, "lower_mark_eV": -11.8, "upper_mark_eV": -0.2}, "Si 3p": {"electrons_per_atom": 2.8, "centre_eV": -4.12, "lower_mark_eV": -9.1, "upper_mark_eV": -1.8}}, "states_at_the_fermi_level_per_eV_per_atom": 0.19, "mean_states_per_eV_per_atom_in_ranges_from_the_fermi_level": {"−1.5 to 0 eV": 0.07, "−0.3 to 0 eV": 0.14, "0 to 0.3 eV": 0.18, "0 to 1.5 eV": 0.29}, "shares_at_the_fermi_level_percent": {"Si 3p": 67, "In 5p": 19, "In 5s": 1, "the rest": 13}, "states_at_the_fermi_level_per_eV_per_atom_of_its_element": {"In 5s": 0.045, "In 5p": 0.89, "Si 3p": 0.13}}, "structure": {"cell": {"a": 10.21}, "sites": [["In", "2a", 0, 0, 0], ["Si", "6c", 0.25, 0, 0.5], ["Si", "16i", 0.1836, 0.1836, 0.1836], ["Si", "24k", 0, 0.3083, 0.1173]], "relaxed_in": "r²SCAN", "starting_structure": "a calculated one from the Alexandria database"}, "ground_state": {"method": "r²SCAN", "program": "our DFT code", "energy_above_hull_meV_per_atom": 118, "magnetic_order": "none"}, "notes_on_the_results": {"notes": ["Within 1.5 eV of the Fermi level the density of states, per eV and atom and averaged over about 0.1 eV, is highest (0.61) at the lower end of that range. Unaveraged, it is under 0.002, as in a gap or a very light band, from about −1.27 to −0.27 eV.", "The remaining notes are on the crystal's structure and ground state.", "The ground state's Fermi level lies about 0.3 eV above a gap of about 1.0 eV, with 2 electrons between them for every 48 atoms."]}, "run_times": {"this_property": ["Our DFT code, r²SCAN single point with density of states (48 atoms, 4×4×4 k-mesh, 7×7×7 k-mesh for the density of states): 48 s on 16 vCPUs (AMD EPYC)."]}}